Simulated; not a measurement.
{"material": "monolayer PdSe₂ on Al(110)", "family": "contacts to monolayer semiconductors", "design": {"channel": "PdSe2", "contact": "Al", "face": "(110)"}, "system": "monolayer PdSe₂ on Al(110)", "channel": "PdSe₂", "contact": "Al", "contact_structure": "fcc", "contact_face": "(110)", "method": "One unstrained sheet on a slab of the contact, relaxed in r²SCAN+rVV10 by our DFT code, with 0.1 eV of Gaussian smearing, from a structure that the learned potential PET-MAD had chosen and relaxed. The free sheet's HSE06 band edges, with spin–orbit shifts from r²SCAN in VASP, are placed by the electrostatic potential at the sheet's innermost atoms. The values are the cells' weighted mean.", "check_against_measurements": {"summary": "Against published spectra of 18 monolayers on clean conductors (such as those of Bruix et al.), hole barriers were 0.20 eV off (root mean square, and 0.64 at worst), and the change from one channel to another 0.13 eV off, while three monolayer transistors' electron barriers (Xing et al. and Liu et al.) were 0.16 to 0.63 eV under the calculated ones. The change from one contact to another is much less sure: in those spectra it was 0.23 eV off, no better than predicting no change (0.20), and in devices, mostly of thicker flakes that were calculated as one sheet, it was 0.34 eV off against 0.42, a gain that rests on one laboratory's series, with only 5 of 14 large calculated changes measured at half their size or more. One more measured contact gave no result, as its relaxation didn't settle. A later comparison, with one spectrum each of MoSSe, WSSe, PtTe₂, phosphorene, arsenene and PbI₂ (such as that of Sakano et al.), was worse: their hole barriers were 0.38 eV off (0.73 for phosphorene), and a change of channel 0.41 eV, against 0.73 for predicting none. Beyond those, only the dichalcogenides of Mo and W, PtSe₂, InSe and GaSe were compared. The other properties, the metallic compounds and most of the other contacts weren't.", "properties": {"electron barrier": {"bar": "missed, with an error of 0.23 eV in a change of contact in spectra, against 0.20 for predicting no change, though it met the bar in devices and, over all the spectra, for a change of channel", "least_change_taken_as_resolved": "0.45 eV"}, "hole barrier": {"bar": "missed, with an error of 0.23 eV in a change of contact in spectra, against 0.20 for predicting no change, though it met the bar in devices and, over all the spectra, for a change of channel", "least_change_taken_as_resolved": "0.45 eV"}}, "failed": {"a barrier's change between two contacts, against spectra": "an error in a change of 0.23 eV, against a bar of 0.40 and 0.20 for predicting no change, though it beat that against devices"}}, "limits": "This is an ideal, clean and static contact to an undoped sheet, unlike a metal that is evaporated straight onto one. The free sheet's edges are moved rigidly, which leaves out the contact's screening of the gap and the mixing of their states. Barriers read from transistors can be far lower. Only pure Fe, Co and Ni have spin, and no charge density wave is looked for, though a contact's free top layer can relax into one. The sheet can shift one thin slab's work function by up to about 0.3 eV.", "caution": "Some of these results are doubtful; see the notes after them.", "definitions": "The electron barrier is the sheet's conduction edge less the Fermi level, and the hole barrier the Fermi level less its valence edge. The spacing is between the two facing planes of atoms. The work of separation parts the two without letting either relax.", "free_sheet": {"structure": "pentagonal", "lattice_A": [5.642, 5.847], "ionisation_energy_eV": 5.971, "electron_affinity_eV": 3.726}, "values": {"electron_barrier_eV": 0.799, "hole_barrier_eV": 1.446, "work_function_of_slab_underside_eV": 4.144, "vacuum_level_change_on_adding_sheet_eV": 0.866, "rigid_work_of_separation_J_per_m2": 1.854, "spacing_between_outer_planes_A": 2.016}, "cells": [{"contact_thickness": "6 planes", "contact_strains": [0.0001, -0.0228], "area_A2": 65.97, "weight": 0.5, "values": {"electron_barrier_eV": 0.794, "hole_barrier_eV": 1.451, "work_function_of_slab_underside_eV": 4.112, "vacuum_level_change_on_adding_sheet_eV": 0.93, "rigid_work_of_separation_J_per_m2": 1.883, "spacing_between_outer_planes_A": 2.002}, "largest_force_eV_per_A": 0.028, "structure_from_learned_potential": {"cell_A": [[5.642, 0.0, 0.0], [0.0, 11.693, 0.0], [0.0, 0.0, 25.207]], "symbols": ["Se", "Se", "Pd", "Pd", "Se", "Se", "Se", "Se", "Pd", "Pd", "Se", "Se", "Al", "Al", "Al", "Al", "Al", "Al", "Al", "Al", "Al", "Al", "Al", "Al", "Al", "Al", "Al", "Al", "Al", "Al", "Al", "Al", "Al", "Al", "Al", "Al", "Al", "Al", "Al", "Al", "Al", "Al", "Al", "Al", "Al", "Al", "Al", "Al"], "positions_A": [[6.04, -0.582, 17.766], [7.618, 2.322, 17.813], [8.177, 0.189, 16.74], [11.17, 3.171, 16.947], [8.91, 3.889, 16.509], [10.474, 0.896, 16.27], [6.172, 5.194, 18.207], [7.484, 8.275, 17.8], [8.136, 6.082, 17.084], [11.008, 8.945, 16.789], [8.758, 9.579, 16.119], [10.246, 6.752, 15.913], [2.866, 7.767, 14.181], [2.784, 3.869, 14.047], [2.733, 0.067, 14.075], [0.129, 7.902, 14.054], [0.018, 3.855, 14.212], [-0.022, 0.035, 14.004], [4.2, 9.752, 12.778], [4.276, 5.793, 12.731], [4.208, 1.976, 12.724], [1.424, 9.788, 12.696], [1.432, 5.84, 12.776], [1.376, 1.984, 12.71], [0.0, 0.0, 11.216], [0.0, 7.795, 11.216], [0.0, 3.898, 11.216], [2.821, 0.0, 11.216], [2.821, 7.795, 11.216], [2.821, 3.898, 11.216], [1.41, 1.949, 9.834], [1.41, 9.744, 9.834], [1.41, 5.847, 9.834], [4.231, 1.949, 9.834], [4.231, 9.744, 9.834], [4.231, 5.847, 9.834], [2.821, 3.898, 8.351], [2.821, 0.0, 8.351], [2.821, 7.795, 8.351], [0.0, 3.898, 8.351], [0.0, 0.0, 8.351], [0.0, 7.795, 8.351], [4.231, 5.847, 7.0], [4.231, 1.949, 7.0], [4.231, 9.744, 7.0], [1.41, 5.847, 7.0], [1.41, 1.949, 7.0], [1.41, 9.744, 7.0]]}, "structure_after_dft": {"cell_A": [[5.642, 0.0, 0.0], [0.0, 11.693, 0.0], [0.0, 0.0, 25.207]], "symbols": ["Se", "Se", "Pd", "Pd", "Se", "Se", "Se", "Se", "Pd", "Pd", "Se", "Se", "Al", "Al", "Al", "Al", "Al", "Al", "Al", "Al", "Al", "Al", "Al", "Al", "Al", "Al", "Al", "Al", "Al", "Al", "Al", "Al", "Al", "Al", "Al", "Al", "Al", "Al", "Al", "Al", "Al", "Al", "Al", "Al", "Al", "Al", "Al", "Al"], "positions_A": [[6.267, -0.218, 17.787], [7.779, 2.607, 18.089], [8.379, 0.492, 16.748], [11.623, 3.383, 16.683], [9.384, 4.218, 16.123], [10.69, 1.168, 16.188], [6.923, 5.122, 18.121], [7.797, 8.523, 17.788], [8.526, 6.415, 16.74], [11.338, 9.317, 16.834], [9.098, 9.868, 15.972], [10.849, 7.033, 16.312], [2.912, 7.721, 14.391], [2.732, 3.88, 13.993], [2.779, 0.077, 14.177], [0.082, 7.773, 14.076], [-0.036, 3.949, 14.177], [-0.004, -0.013, 14.069], [4.228, 9.709, 12.776], [4.23, 5.871, 12.684], [4.219, 1.965, 12.738], [1.436, 9.721, 12.764], [1.43, 5.868, 12.724], [1.38, 1.942, 12.688], [0.0, 0.0, 11.225], [0.0, 7.795, 11.225], [0.0, 3.898, 11.225], [2.821, 0.0, 11.225], [2.821, 7.795, 11.225], [2.821, 3.898, 11.225], [1.41, 1.949, 9.844], [1.41, 9.744, 9.844], [1.41, 5.847, 9.844], [4.231, 1.949, 9.844], [4.231, 9.744, 9.844], [4.231, 5.847, 9.844], [2.821, 3.898, 8.376], [2.821, 0.0, 8.376], [2.821, 7.795, 8.376], [0.0, 3.898, 8.376], [0.0, 0.0, 8.376], [0.0, 7.795, 8.376], [4.231, 5.847, 7.023], [4.231, 1.949, 7.023], [4.231, 9.744, 7.023], [1.41, 5.847, 7.023], [1.41, 1.949, 7.023], [1.41, 9.744, 7.023]]}}, {"contact_thickness": "7 planes", "contact_strains": [0.0001, -0.0228], "area_A2": 65.97, "weight": 0.5, "values": {"electron_barrier_eV": 0.804, "hole_barrier_eV": 1.441, "work_function_of_slab_underside_eV": 4.176, "vacuum_level_change_on_adding_sheet_eV": 0.802, "rigid_work_of_separation_J_per_m2": 1.824, "spacing_between_outer_planes_A": 2.031}, "largest_force_eV_per_A": 0.026, "structure_from_learned_potential": {"cell_A": [[5.642, 0.0, 0.0], [0.0, 11.693, 0.0], [0.0, 0.0, 26.647]], "symbols": ["Se", "Se", "Pd", "Pd", "Se", "Se", "Se", "Se", "Pd", "Pd", "Se", "Se", "Al", "Al", "Al", "Al", "Al", "Al", "Al", "Al", "Al", "Al", "Al", "Al", "Al", "Al", "Al", "Al", "Al", "Al", "Al", "Al", "Al", "Al", "Al", "Al", "Al", "Al", "Al", "Al", "Al", "Al", "Al", "Al", "Al", "Al", "Al", "Al", "Al", "Al", "Al", "Al", "Al", "Al"], "positions_A": [[6.034, -0.58, 19.216], [7.616, 2.324, 19.26], [8.172, 0.19, 18.189], [11.167, 3.17, 18.392], [8.908, 3.886, 17.948], [10.47, 0.894, 17.717], [6.166, 5.197, 19.647], [7.482, 8.272, 19.243], [8.132, 6.079, 18.523], [11.005, 8.946, 18.238], [8.755, 9.58, 17.569], [10.244, 6.756, 17.353], [2.864, 7.766, 15.625], [2.781, 3.865, 15.487], [2.727, 0.064, 15.527], [0.139, 7.903, 15.505], [0.018, 3.855, 15.651], [-0.019, 0.027, 15.455], [4.203, 9.752, 14.212], [4.271, 5.798, 14.16], [4.209, 1.968, 14.162], [1.426, 9.784, 14.13], [1.428, 5.837, 14.213], [1.375, 1.977, 14.142], [0.0, 0.0, 12.688], [0.0, 7.795, 12.688], [0.0, 3.898, 12.688], [2.821, 0.0, 12.688], [2.821, 7.795, 12.688], [2.821, 3.898, 12.688], [1.41, 1.949, 11.249], [1.41, 9.744, 11.249], [1.41, 5.847, 11.249], [4.231, 1.949, 11.249], [4.231, 9.744, 11.249], [4.231, 5.847, 11.249], [2.821, 3.898, 9.829], [2.821, 0.0, 9.829], [2.821, 7.795, 9.829], [0.0, 3.898, 9.829], [0.0, 0.0, 9.829], [0.0, 7.795, 9.829], [4.231, 5.847, 8.354], [4.231, 1.949, 8.354], [4.231, 9.744, 8.354], [1.41, 5.847, 8.354], [1.41, 1.949, 8.354], [1.41, 9.744, 8.354], [0.0, 7.795, 7.0], [0.0, 3.898, 7.0], [0.0, 0.0, 7.0], [2.821, 7.795, 7.0], [2.821, 3.898, 7.0], [2.821, 0.0, 7.0]]}, "structure_after_dft": {"cell_A": [[5.642, 0.0, 0.0], [0.0, 11.693, 0.0], [0.0, 0.0, 26.647]], "symbols": ["Se", "Se", "Pd", "Pd", "Se", "Se", "Se", "Se", "Pd", "Pd", "Se", "Se", "Al", "Al", "Al", "Al", "Al", "Al", "Al", "Al", "Al", "Al", "Al", "Al", "Al", "Al", "Al", "Al", "Al", "Al", "Al", "Al", "Al", "Al", "Al", "Al", "Al", "Al", "Al", "Al", "Al", "Al", "Al", "Al", "Al", "Al", "Al", "Al", "Al", "Al", "Al", "Al", "Al", "Al"], "positions_A": [[6.236, -0.307, 19.306], [7.741, 2.501, 19.557], [8.336, 0.383, 18.216], [11.615, 3.271, 18.105], [9.374, 4.124, 17.547], [10.663, 1.046, 17.664], [6.91, 5.015, 19.535], [7.807, 8.419, 19.281], [8.531, 6.313, 18.207], [11.313, 9.212, 18.379], [9.046, 9.754, 17.571], [10.844, 6.961, 17.715], [2.908, 7.686, 15.841], [2.691, 3.874, 15.437], [2.778, 0.076, 15.627], [0.099, 7.786, 15.521], [-0.045, 3.952, 15.623], [0.007, -0.025, 15.511], [4.229, 9.718, 14.266], [4.23, 5.865, 14.134], [4.209, 1.956, 14.187], [1.439, 9.726, 14.23], [1.422, 5.866, 14.187], [1.377, 1.932, 14.154], [0.0, 0.0, 12.685], [0.0, 7.795, 12.685], [0.0, 3.898, 12.685], [2.821, 0.0, 12.685], [2.821, 7.795, 12.685], [2.821, 3.898, 12.685], [1.41, 1.949, 11.25], [1.41, 9.744, 11.25], [1.41, 5.847, 11.25], [4.231, 1.949, 11.25], [4.231, 9.744, 11.25], [4.231, 5.847, 11.25], [2.821, 3.898, 9.826], [2.821, 0.0, 9.826], [2.821, 7.795, 9.826], [0.0, 3.898, 9.826], [0.0, 0.0, 9.826], [0.0, 7.795, 9.826], [4.231, 5.847, 8.356], [4.231, 1.949, 8.356], [4.231, 9.744, 8.356], [1.41, 5.847, 8.356], [1.41, 1.949, 8.356], [1.41, 9.744, 8.356], [0.0, 7.795, 7.003], [0.0, 3.898, 7.003], [0.0, 0.0, 7.003], [2.821, 7.795, 7.003], [2.821, 3.898, 7.003], [2.821, 0.0, 7.003]]}}], "notes_on_the_results": {"notes": ["a bond in the sheet has changed by over 10%, so the barriers only say where the free sheet's edges would lie"]}, "run_times": ["starting structure from the learned potential PET-MAD, 2 runs (48 to 54 atoms): 44 s each on 16 vCPUs (AMD EPYC).", "r²SCAN+rVV10 relaxation in our DFT code, 2 runs (48 to 54 atoms): 457 to 708 s each on 16 vCPUs (Intel Xeon).", "r²SCAN+rVV10 single point in our DFT code, 2 runs (48 to 54 atoms): 88 to 129 s each on 16 vCPUs (Intel Xeon).", "r²SCAN+rVV10 single points on the whole and its two parts in our DFT code, 2 runs (48 to 54 atoms): 103 to 231 s each on 16 vCPUs (Intel Xeon)."]}